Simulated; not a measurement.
{"formula": "SrCaN2", "space_group": "C2/m", "property": "surface energy and band edges", "of": {"face": "(3 1 -1)", "termination": "Ca, with Sr2N4 at 0.34 Å beneath it as cut"}, "method": {"name": "r²SCAN on a slab, with HSE06 for the band edges that are marked so", "program": "dft", "known_error": "Magnets with a gap are untested, and on ten faces of other crystals ionisation energies were on average 0.8 eV too low in r²SCAN and 0.4 eV off in HSE06, and up to 1.7 and 1.1 too low."}, "notes": ["The slab was started in the crystal's magnetic order, and no other was tried at the face.", "The band edges are the crystal's own, and leave out the face's states in the gap.", "The cut breaks 10.2 Sr–N (2.61 to 2.90 Å) and 3.4 Ca–N (2.41 Å) bonds per nm², for the two new faces together.", "The slab's atoms weren't shaken in DFT, so any distortion that orders the orbitals at the face may have been missed. In our tests with a U on six faces whose ions have a choice of orbitals, shaking lowered two surface energies, by 12 and 23%.", "The slab is bare and stoichiometric. A learned potential (PET-OMat) chose its cut and starting positions, from which r²SCAN relaxed it, with its middle held. A reconstruction may have been missed.", "The remaining notes are on the crystal's structure and ground state.", "r²SCAN can choose the wrong magnetic order, or give one to a crystal that really has none."], "caution": "The crystal's structure or ground state is in some doubt; see the notes after the results.", "values": {"surface_energy_J_per_m2": 0.59, "ionisation_energy_eV": 2.62, "electron_affinity_eV": 1.9, "ionisation_energy_hse06_eV": 2.98, "electron_affinity_hse06_eV": 1.75, "gap_at_face_eV": 0.61, "filled_surface_states_above_valence_top_eV": 0.11, "tensile_surface_stress_averaged_over_directions_N_per_m": 1.0, "outer_atoms_move_out_from_slab_middle_A": {"Ca": -0.01}}, "structure": {"cell": {"a": 13.348, "b": 3.723, "c": 6.477, "beta": 99.13}, "sites": [["Sr", "4i", 0.1387, 0, 0.3964], ["Ca", "4i", 0.3334, 0, 0.1266], ["N", "4i", 0.2593, 0, 0.7623], ["N", "4i", 0.4736, 0, 0.4119]], "relaxed_in": "r²SCAN", "starting_structure": "a calculated one, made by putting other elements into a structure from the Materials Project or the Crystallography Open Database and relaxing it with the learned potential PET-OMat", "slab": {"atoms": 48, "thickness_A": 16.2, "surface_cell": {"a": 7.47, "b": 8.7, "gamma": 64.8}}}, "ground_state": {"method": "r²SCAN", "program": "dft", "energy_above_hull_meV_per_atom": 5, "magnetic_order": "antiferromagnetic"}, "notes_on_the_results": {"notes": ["The remaining notes are on the crystal's structure and ground state.", "Where a spin is spread over several atoms, as here, the gap in r²SCAN was typically about half of HSE06's in our tests."]}, "run_times": {"this_property": ["The learned potential PET-OMat, first guess at the structure, which DFT may not use (16 atoms): 12 s on 4 vCPUs (AMD EPYC).", "The learned potential PET-OMat, screening and relaxations of candidate slabs, 3 runs (at most 96 atoms): from 62 s (1 face) to 8.1 min (14 faces) on 16 vCPUs (AMD EPYC), summing to 10 min.", "r²SCAN single point, 14 runs (spin-polarised): from 12 s (16 atoms, 120 k-points) to 9.3 min (48 atoms, 64 k-points, cell with vacuum) on 16 vCPUs, summing to 33 min.", "r²SCAN single point (16 atoms, 96 k-points, spin-polarised): 44 s on 4 vCPUs (Intel Xeon Platinum 8488C).", "r²SCAN single point, 3 runs (spin-polarised): from 3 s (16 atoms, 112 k-points) to 18 s (32 atoms, 64 k-points, cell with vacuum) on one H100 GPU, summing to 25 s.", "r²SCAN relaxation in a fixed cell, 9 runs (spin-polarised, cell with vacuum): from 42 s (32 atoms, 12 k-points, 6 steps) to 7.2 min (48 atoms, 25 k-points, 5 steps) on 16 vCPUs, summing to 29 min.", "r²SCAN relaxation in a fixed cell (32 atoms, 25 k-points, spin-polarised, cell with vacuum, 6 steps): 10 s on one H100 GPU.", "HSE06 single point with band energies (16 atoms, 3×3×3 k-mesh, bands at 6 k-points, spin-polarised): 33 s on 16 vCPUs (AMD EPYC).", "r²SCAN single point with band energies (16 atoms, 3×3×3 k-mesh, bands at 1 k-point, spin-polarised): 13 s on 4 vCPUs (AMD EPYC).", "r²SCAN single point with band energies, 3 runs (spin-polarised): from 9 s (16 atoms, 64 k-points, bands at 1 k-point) to 6.8 min (48 atoms, 16 k-points, bands at 20 k-points, cell with vacuum) on 16 vCPUs (AMD EPYC), summing to 8.8 min.", "HSE06 single point, 4 runs (32 atoms, spin-polarised, cell with vacuum): from 97 s (6 k-points) to 4.2 min (9 k-points) on 16 vCPUs, summing to 12 min.", "Together these used 25 vCPU-hours and 35 s of an H100.", "These runs were for 4 cuts of its faces together."]}}